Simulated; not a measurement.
{"formula": "YCr3(BO3)4", "space_group": "R32", "property": "refractive index and optical absorption", "method": {"name": "r²SCAN+U by independent particles, moved to HSE06's gap, without excitons, local fields, phonons or spin–orbit coupling", "program": "dft", "known_error": "We have no test on magnets, and in our tests on 54 other crystals with direct gaps over 1.2 eV, it missed the refractive index measured below the gap by 3% on average."}, "notes": ["In a magnet one shift for all transitions is crude, and those within an ion's own shell, which colour many such crystals, are missing.", "The onsets share the error of HSE06's gap. In our tests on 44 magnetic insulators of 3d metals, HSE06 missed the measured gap, mostly an edge of absorption, by 0.7 eV on average, and was usually too wide.", "The remaining notes are on the crystal's structure and ground state.", "In our tests on oxides, the gap in r²SCAN with a U missed measured ones by 0.5 eV on average, and was about as often too wide as too narrow.", "r²SCAN+U can choose the wrong magnetic order, or give one to a crystal that really has none."], "structure": {"cell": {"a": 9.474, "c": 7.484}, "sites": [["Y", "3a", 0, 0, 0], ["Cr", "9d", 0.5547, 0, 0], ["B", "3b", 0, 0, 0.5], ["B", "9e", 0.4441, 0, 0.5], ["O", "9e", 0.5897, 0, 0.5], ["O", "9e", 0.8549, 0, 0.5], ["O", "18f", 0.0283, 0.2134, 0.1814]], "relaxed_in": "r²SCAN+U (U = 1 eV on Cr)", "starting_structure": "a guess, made by putting other elements into a known structure and scaling its cell"}, "values": {"refractive_index_at_long_wavelengths": 1.88, "electronic_permittivity": 3.54, "refractive_index_at_589_nm": 1.91, "refractive_index_at_589_nm_by_polarisation": {"across c": 1.94, "along c": 1.86}, "birefringence_at_long_wavelengths": 0.074, "birefringence_at_589_nm": 0.079, "abbe_number": 42, "onset_of_direct_absorption_at_1_per_μm_eV": 5.02, "onset_above_band_gap_eV": 0.2, "onset_of_direct_absorption_at_10_per_μm_eV": 5.4, "direct_absorption_at_589_nm_per_μm": 0, "efficiency_of_an_ideal_solar_cell_0.5_μm_thick_by_direct_absorption_percent": 0.0}, "ground_state": {"method": "r²SCAN+U", "program": "dft", "energy_above_hull_meV_per_atom": 14, "magnetic_order": "ferromagnetic"}, "notes_on_the_results": {"notes": ["Every transition is moved up by 1.61 eV, which makes the least direct gap 4.90 eV, as in HSE06. The band gap in HSE06 is 4.82 eV, and without phonons nothing is absorbed between the two.", "The transition across r²SCAN+U's least direct gap, at Γ, is weak: its Kane energy 2|p|²/m is 0.16 eV, as a mean over polarisations (0.00 across c and 0.49 along c). The first transition at that point whose mean Kane energy is 1 eV or more lies 2.22 eV higher.", "Some polarisation reaches 1 per μm at 4.92 eV, and at 5.04 eV all of them do, a spread of 0.12 eV. By axis, it is first reached at 5.04 eV across c and 4.92 eV along c.", "Up to 12 eV, the mean ε₂, smoothed by 0.1 eV, has peaks of 1.3 at 5.8 eV and 4.5 at 8.3 eV."]}, "run_times": {"this_property": ["HSE06 single point with band energies (20 atoms, 3×3×3 k-mesh, bands at 7 k-points, spin-polarised): 55 s on 16 vCPUs (AMD EPYC).", "r²SCAN+U single point with independent-particle optics, 2 runs (20 atoms, 256 k-points, spin-polarised): 44 s (1 k-point for the optics, 49 empty bands) and 9.8 min (69 empty bands, k·p interpolation between the k-points) on 16 vCPUs (AMD EPYC).", "Together these used 3.0 vCPU-hours."]}}